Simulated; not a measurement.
{"formula": "Li2AgPuBr8", "space_group": "P-1", "property": "electric field gradients and quadrupole couplings", "method": {"name": "r²SCAN+U (U = 1 eV on Pu)", "program": "dft", "known_error": "In our tests on 74 crystals, none a known magnet or with a U, 83 quadrupole couplings lay typically 10% from the measured ones, but small ones can be far off, and in four salts with nearly degenerate d orbitals Fe's Mössbauer splittings were mostly 1.6 to 3 times too large."}, "notes": ["The gradients are for atoms at rest. Vzz is the tensor's principal value of largest size. A coupling is the size of eQVzz/h, for the isotope's tabulated quadrupole moment Q (Stone, IAEA, INDC(NDS)-0833, 2021). A site's number counts its element's sites in the structure's order.", "Spin–orbit coupling is left out, which can move the gradients at and beside Pu. In our tests it moved some heavy elements' by next to nothing, and Bi's in Bi₂Se₃ by over half.", "The gradients are those of the magnetic state, whose order, uneven filling of the orbitals or slight distortion can give a site a gradient or an asymmetry that the structure's symmetry forbids. Where it makes a site's atoms differ, the largest is given. An NQR line leaves out the hyperfine field of that order, which would split it.", "The remaining notes are on the crystal's structure and ground state.", "r²SCAN+U can choose the wrong magnetic order, or give one to a crystal that really has none."], "caution": "Some of these results are doubtful; see the notes after them.", "structure": {"cell": {"a": 6.7, "b": 6.957, "c": 8.007, "alpha": 87.25, "beta": 87.97, "gamma": 78.2}, "sites": [["Li", "2i", 0.4517, 0.4456, 0.2476], ["Ag", "1a", 0, 0, 0], ["Pu", "1b", 0, 0, 0.5], ["Br", "2i", 0.1909, 0.1541, 0.7536], ["Br", "2i", 0.2511, 0.1555, 0.276], ["Br", "2i", 0.2599, 0.6377, 0.5165], ["Br", "2i", 0.299, 0.6817, 0.0034]], "relaxed_in": "r²SCAN+U (U = 1 eV on Pu)", "starting_structure": "a calculated one from the Alexandria database"}, "values": {"sites": {"Li": {"Vzz_1e21_V_per_m2": 0.065, "asymmetry": 0.09, "isotope": "7Li", "quadrupole_coupling_size_MHz": 0.063, "highest_NQR_line_MHz": 0.032}, "Ag": {"Vzz_1e21_V_per_m2": -1.96, "asymmetry": 0.84}, "Pu": {"Vzz_1e21_V_per_m2": null}, "Br1": {"Vzz_1e21_V_per_m2": -23.8, "asymmetry": 0.83, "Vzz_axis": "at 90° to its shortest bond (to Ag)", "isotope": "79Br", "quadrupole_coupling_size_MHz": 178, "highest_NQR_line_MHz": 98.6}, "Br2": {"Vzz_1e21_V_per_m2": -11.7, "asymmetry": 0.99, "isotope": "79Br", "quadrupole_coupling_size_MHz": 87.1, "highest_NQR_line_MHz": 50.2}, "Br3": {"Vzz_1e21_V_per_m2": 14.5, "asymmetry": 0.47, "Vzz_axis": "towards a neighbouring Pu", "isotope": "79Br", "quadrupole_coupling_size_MHz": 108, "highest_NQR_line_MHz": 55.9}, "Br4": {"Vzz_1e21_V_per_m2": 38.6, "asymmetry": 0.33, "Vzz_axis": "towards a neighbouring Ag", "isotope": "79Br", "quadrupole_coupling_size_MHz": 288, "highest_NQR_line_MHz": 147}}}, "ground_state": {"method": "r²SCAN+U", "program": "dft", "energy_above_hull_meV_per_atom": 49, "magnetic_order": "antiferromagnetic"}, "notes_on_the_results": {"notes": ["In 10²¹ V/m², Vzz comes out as −29.5 (asymmetry 0.35) at Pu. That isn't given as a value, since the f shell may be partly filled, and this calculation can't be relied on for which of its orbitals are filled.", "By Löwdin's projections, Br1's p orbital along the axis of Vzz holds 1.87 electrons, and the two across it 1.70 each on average; Br3's p orbital along the axis of Vzz holds 1.70 electrons, and the two across it 1.85 each on average; Br4's p orbital along the axis of Vzz holds 1.64 electrons, and the two across it 1.95 each on average. These counts move charge from anions to cations, so they compare only between sites with like neighbours, and to about 0.03 electron. In our tests such counts followed large changes of a gradient, but not always those of about 10%.", "Where the asymmetry is near 1, Vzz's sign and axis say little.", "The remaining notes are on the crystal's structure and ground state.", "The ground state's moments on plutonium are the spins alone, without the orbital moments that spin–orbit coupling brings. The real moments on plutonium, and their order, may be quite different, or they may vanish.", "The electrons with a U may settle in several states, and this is the lowest that a search found in this cell."]}, "run_times": {"this_property": ["r²SCAN+U single point with electric field gradients (24 atoms, 126 k-points, spin-polarised): 95 s on 16 vCPUs (Intel Xeon).", "r²SCAN+U single point (24 atoms, 126 k-points, spin-polarised): 2.0 min on 16 vCPUs (Intel Xeon).", "Together these used 58 vCPU-minutes."]}}